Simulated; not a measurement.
{"material": "amorphous SiO₂/largely crystalline HfO₂ with an oxide layer of 50% Bi and 50% Rb", "family": "dipole layers between amorphous silica and largely crystalline hafnia", "design": {"dopant": "Rb", "codopant": "Bi", "share": 50}, "added_cations_1e14_per_cm2": {"Bi": 3.63, "Rb": 3.63}, "method": "Learned potentials made this structure. NEP89 quenched the two films, and PET-MAD relaxed them, and then, with every mass set to 25 u, melted the middle of the stack at 5000 K, held it at 3200 K for 4.5 ps, cooled it to 1400 K in 9 ps and then to 100 K, and relaxed it. r²SCAN at 500 eV (PAW, Γ point, dipole correction) then relaxed it for up to 12 steps, towards 0.12 eV/Å. Atoms tagged 0 stayed where the potentials put them, and those tagged 2 moved as one body. The undoped stacks' and crystalline oxides' values were calculated beforehand in the DFT code, with the same PAW files. A threshold shift is the vacuum step of a blank, which is the same stack with a layer of HfO₂, less this stack's.", "check_against_measurements": "This method missed its check: for six elements, differences between mean shifts were 0.32 V off, where 0.25 was allowed and predicting no change gives 0.44. That supports a large change's direction, and not its size. The other quantities are unchecked. No measured shift was compared for Bi. No measured shift was compared for Rb.", "limits": "There is no silicon channel, gate metal or fixed charge, and the layer was put at the interface by hand. The potentials have no explicit long-range electrostatics. PET-MAD's energies favour large dipoles more than r²SCAN's do, so it probably exaggerates differences between layers. The slab's free faces can set its gap. The melt's height is fixed by an assumed volume for each oxide, which the added thickness mostly repeats.", "note": "This is one small glass. Its step scatters from glass to glass by 0.6 to 1.2 V, depending on the layer, so only the mean of many is a prediction. A state's shares are as the DFT code divides it among the atoms, and another division would give other shares.", "zero_of_the_shifts": "The blank only adds HfO₂ to HfO₂, which should shift nothing, yet its vacuum step lies 0.26 ± 0.05 V from that of the stack with no layer, for an unknown cause. So the zero of these shifts is unsure by about that much, and those from the blank were mostly more negative than the measured ones.", "threshold_shift_of_all_cells_V": {"mean": -1.422, "standard_error": 0.084, "cells": 125, "mean_from_the_stack_with_no_layer": -1.171}, "r2SCAN": {"vacuum_step_hafnia_less_silica_eV": -0.74, "slab_gap_eV": 3.826, "highest_filled_state_shares": {"O": 0.88, "Si": 0.02, "Hf": 0.01, "Rb": 0.02, "Bi": 0.07}, "lowest_empty_state_shares": {"O": 0.45, "Si": 0.02, "Hf": 0.04, "Rb": 0.02, "Bi": 0.46}, "threshold_shift_V": -0.49, "largest_force_left_eV_per_angstrom": 0.601, "dopants": {"Bi": {"effective_coordination_number": 3.3, "oxygen_bond_angstrom": 2.128, "share_of_its_oxygens_on_Si": 0.69, "share_of_its_oxygens_on_Hf": 0.31}, "Rb": {"effective_coordination_number": 5.13, "oxygen_bond_angstrom": 2.932, "share_of_its_oxygens_on_Si": 0.5, "share_of_its_oxygens_on_Hf": 0.5}}, "Si_O_Si_bridges": 42, "oxygens_on_one_Si": 12, "O_O_bonds": 0}, "structure_from_the_learned_potentials": {"cell_angstrom": [10.5, 10.5, 30.0], "elements": "O Si O O Si Si O O O O O Si O Si O Si O O Si O O O O Si Si O Si O Si O Si O O O Si Si O O Si O O O Si O Si O Si Si Si O O O Si Si O O O Si O O O O O O O Si O O O O O O O O O Hf Hf O O O O O O O O Hf O O O O O O O Hf O O O O O O Hf Hf O O O O Hf O Hf Hf O O O Hf Hf O O O O Hf O O O Hf O Hf O O O Hf Hf Hf O Hf O Hf O Hf Hf Hf Hf O O Hf O Rb Bi Bi O O Bi O Rb O O Rb Bi O Rb O", "tags": "1000001100100110001011011011110010101011100100010011000011100010000010102122111222221221122212122111122111111221111212211121222222222211112211111111111111111111", "positions_angstrom": [[8.302, 9.456, 9.821], [5.124, 1.172, 6.421], [5.323, 3.706, 8.759], [8.865, 1.651, 6.124], [7.66, 2.62, 6.643], [10.136, 1.412, 7.094], [7.861, 2.247, 14.152], [3.577, 0.44, 10.68], [8.237, 4.099, 6.391], [4.528, 6.225, 8.765], [7.941, 1.816, 16.889], [8.641, 9.618, 8.251], [7.549, 8.554, 5.4], [3.064, 1.132, 12.079], [2.79, 2.751, 11.96], [0.167, 6.698, 8.785], [8.772, 8.165, 7.549], [3.753, 8.69, 9.226], [2.874, 9.991, 9.568], [9.89, 0.076, 7.973], [0.565, 3.727, 10.68], [4.181, 0.817, 13.153], [0.75, 8.021, 7.989], [9.796, 7.708, 11.698], [7.694, 1.236, 15.392], [2.434, 0.303, 8.285], [7.264, 8.686, 10.84], [8.174, 7.585, 11.641], [2.237, 3.488, 10.635], [3.272, 4.612, 10.199], [5.025, 7.752, 8.81], [9.002, 6.321, 5.581], [6.145, 1.883, 10.498], [10.246, 2.674, 8.123], [4.829, 0.909, 16.403], [6.013, 2.256, 8.956], [10.072, 9.318, 11.925], [3.163, 4.462, 7.362], [0.403, 2.442, 9.603], [1.835, 8.081, 14.396], [6.484, 9.614, 11.881], [3.552, 1.296, 6.041], [1.809, 5.321, 7.06], [1.575, 0.505, 12.414], [9.44, 5.14, 6.609], [1.423, 5.681, 8.613], [2.34, 0.419, 6.675], [0.605, 6.978, 14.424], [8.935, 7.883, 5.941], [7.305, 10.165, 7.527], [1.52, 9.485, 10.308], [9.769, 7.503, 15.224], [4.047, 4.688, 8.754], [1.264, 8.144, 6.44], [5.156, 1.198, 8.059], [0.493, 4.634, 6.339], [6.15, 7.882, 9.96], [0.577, 10.377, 11.277], [10.395, 1.151, 10.477], [9.471, 5.82, 8.087], [0.996, 1.225, 6.27], [10.416, 8.448, 5.536], [0.023, 6.845, 12.827], [2.024, 6.709, 6.193], [6.22, 2.295, 5.931], [6.49, 9.203, 6.478], [7.465, 2.416, 8.247], [5.609, 8.139, 7.334], [10.337, 7.126, 10.279], [2.268, 9.375, 6.153], [2.037, 2.413, 9.424], [5.518, 10.246, 5.744], [4.448, 4.995, 24.55], [3.223, 4.821, 20.428], [6.933, 10.244, 22.783], [8.408, 3.244, 24.17], [9.45, 6.748, 20.466], [5.354, 8.506, 20.942], [8.152, 6.547, 18.834], [1.683, 3.241, 22.784], [4.45, 8.493, 24.547], [6.93, 3.245, 22.787], [9.655, 3.253, 22.582], [4.451, 1.494, 24.547], [2.749, 7.106, 19.438], [5.818, 4.995, 23.077], [4.408, 10.246, 22.59], [5.787, 3.412, 18.951], [4.187, 2.362, 16.027], [1.683, 6.741, 22.786], [2.008, 1.489, 24.597], [9.703, 1.496, 24.536], [8.352, 1.638, 20.436], [0.569, 4.992, 23.069], [10.497, 10.246, 18.965], [7.262, 8.495, 24.598], [2.007, 4.989, 24.599], [0.329, 1.507, 20.939], [0.286, 6.679, 18.856], [5.605, 1.433, 20.836], [1.41, 1.333, 19.165], [0.572, 8.49, 23.067], [4.404, 6.746, 22.592], [5.653, 5.02, 21.015], [5.616, 6.473, 18.922], [6.124, 0.697, 15.408], [7.127, 1.775, 18.708], [2.542, 4.601, 17.536], [6.814, 8.295, 18.854], [0.573, 1.49, 23.066], [7.263, 1.493, 24.597], [7.225, 8.258, 16.912], [5.292, 0.964, 17.991], [9.159, 10.243, 20.478], [4.495, 3.198, 20.476], [2.008, 8.492, 24.598], [3.212, 1.907, 19.778], [6.932, 6.744, 22.788], [1.685, 10.242, 22.781], [1.66, 5.15, 19.233], [8.335, 3.565, 18.817], [8.222, 8.408, 20.54], [9.701, 4.996, 24.543], [9.592, 3.301, 20.463], [9.703, 8.493, 24.538], [8.409, 6.742, 24.171], [4.403, 3.25, 22.592], [9.655, 6.745, 22.582], [7.261, 4.994, 24.6], [3.153, 3.24, 24.176], [8.409, 10.243, 24.168], [5.82, 1.494, 23.076], [9.658, 10.245, 22.582], [3.155, 10.24, 24.173], [0.277, 8.444, 20.909], [7.018, 5.0, 19.45], [1.576, 8.778, 17.156], [4.389, 6.691, 20.474], [3.155, 6.74, 24.176], [5.821, 8.495, 23.075], [4.514, 10.329, 19.965], [8.367, 5.004, 20.926], [0.392, 5.058, 20.936], [1.329, 8.527, 19.09], [1.614, 1.489, 17.154], [9.88, 3.888, 13.195], [2.293, 3.212, 16.038], [9.115, 9.012, 16.546], [4.975, 9.035, 18.588], [3.855, 10.142, 16.042], [1.835, 10.034, 15.561], [0.628, 3.3, 19.064], [4.037, 7.256, 16.609], [0.988, 5.497, 14.862], [7.578, 10.254, 19.02], [9.293, 5.008, 16.626], [6.301, 1.158, 12.54], [8.646, 10.438, 15.09], [3.878, 8.141, 12.421], [2.552, 10.017, 19.733]]}, "structure_after_r2SCAN": {"cell_angstrom": [10.5, 10.5, 30.0], "elements": "O Si O O Si Si O O O O O Si O Si O Si O O Si O O O O Si Si O Si O Si O Si O O O Si Si O O Si O O O Si O Si O Si Si Si O O O Si Si O O O Si O O O O O O O Si O O O O O O O O O Hf Hf O O O O O O O O Hf O O O O O O O Hf O O O O O O Hf Hf O O O O Hf O Hf Hf O O O Hf Hf O O O O Hf O O O Hf O Hf O O O Hf Hf Hf O Hf O Hf O Hf Hf Hf Hf O O Hf O Rb Bi Bi O O Bi O Rb O O Rb Bi O Rb O", "tags": "1000001100100110001011011011110010101011100100010011000011100010000010102122111222221221122212122111122111111221111212211121222222222211112211111111111111111111", "positions_angstrom": [[8.335, 9.475, 9.822], [5.124, 1.172, 6.421], [5.323, 3.706, 8.759], [8.865, 1.651, 6.124], [7.66, 2.62, 6.643], [10.136, 1.412, 7.094], [8.101, 1.332, 13.984], [3.547, 0.43, 10.679], [8.237, 4.099, 6.391], [4.528, 6.225, 8.765], [8.086, 0.731, 16.667], [8.641, 9.618, 8.251], [7.549, 8.554, 5.4], [3.015, 1.054, 12.095], [2.805, 2.688, 11.978], [0.167, 6.698, 8.785], [8.772, 8.165, 7.549], [3.753, 8.69, 9.226], [2.86, 9.969, 9.573], [9.89, 0.076, 7.973], [0.567, 3.702, 10.676], [4.094, 0.665, 13.18], [0.75, 8.021, 7.989], [9.757, 7.662, 11.719], [7.708, 0.285, 15.148], [2.434, 0.303, 8.285], [7.269, 8.734, 10.818], [8.125, 7.609, 11.642], [2.242, 3.443, 10.666], [3.273, 4.558, 10.192], [5.025, 7.752, 8.81], [9.002, 6.321, 5.581], [6.2, 1.877, 10.482], [10.246, 2.674, 8.123], [4.847, 0.15, 16.159], [6.013, 2.256, 8.956], [10.08, 9.261, 11.932], [3.163, 4.462, 7.362], [0.404, 2.417, 9.606], [2.019, 7.227, 14.47], [6.546, 9.745, 11.832], [3.552, 1.296, 6.041], [1.809, 5.321, 7.06], [1.514, 0.474, 12.422], [9.44, 5.14, 6.609], [1.423, 5.681, 8.613], [2.34, 0.419, 6.675], [0.606, 6.358, 14.326], [8.935, 7.883, 5.941], [7.305, 10.165, 7.527], [1.472, 9.494, 10.257], [10.047, 6.896, 15.46], [4.047, 4.688, 8.754], [1.264, 8.144, 6.44], [5.156, 1.198, 8.059], [0.493, 4.634, 6.339], [6.167, 7.927, 9.938], [0.545, 10.346, 11.262], [10.35, 1.144, 10.488], [9.471, 5.82, 8.087], [0.996, 1.225, 6.27], [10.416, 8.448, 5.536], [-0.111, 6.764, 12.868], [2.024, 6.709, 6.193], [6.22, 2.295, 5.931], [6.49, 9.203, 6.478], [7.465, 2.416, 8.247], [5.609, 8.139, 7.334], [10.307, 7.1, 10.286], [2.268, 9.375, 6.153], [2.033, 2.376, 9.442], [5.518, 10.246, 5.744], [4.382, 3.804, 24.698], [3.245, 3.576, 20.422], [6.866, 9.053, 22.93], [8.341, 2.054, 24.317], [9.401, 5.642, 20.608], [5.262, 7.272, 21.132], [8.119, 5.461, 18.987], [1.616, 2.05, 22.931], [4.384, 7.302, 24.694], [6.863, 2.055, 22.934], [9.589, 2.062, 22.73], [4.384, 0.303, 24.695], [2.735, 5.934, 19.597], [5.751, 3.804, 23.225], [4.342, 9.056, 22.738], [5.866, 2.185, 19.113], [4.052, 1.554, 16.013], [1.616, 5.55, 22.934], [1.942, 0.298, 24.745], [9.636, 0.306, 24.683], [8.31, 0.527, 20.44], [0.503, 3.801, 23.216], [10.532, 9.095, 19.07], [7.196, 7.305, 24.746], [1.941, 3.798, 24.746], [0.273, 0.304, 21.078], [0.253, 5.574, 19.009], [5.535, 0.214, 21.095], [1.448, 0.159, 19.342], [0.506, 7.3, 23.214], [4.338, 5.556, 22.739], [5.645, 3.83, 21.126], [5.594, 5.405, 19.05], [6.061, 0.114, 15.034], [7.252, 0.667, 18.505], [2.176, 3.596, 17.512], [6.818, 7.266, 18.959], [0.506, 0.3, 23.213], [7.197, 0.303, 24.744], [7.266, 7.176, 17.011], [5.597, 0.059, 17.556], [9.166, 9.158, 20.568], [4.549, 1.978, 20.604], [1.942, 7.302, 24.745], [3.32, 0.651, 19.827], [6.865, 5.553, 22.935], [1.619, 9.051, 22.928], [1.606, 4.01, 19.376], [8.4, 2.494, 18.802], [8.161, 7.351, 20.646], [9.635, 3.806, 24.69], [9.549, 2.145, 20.569], [9.636, 7.302, 24.686], [8.342, 5.552, 24.318], [4.336, 2.059, 22.74], [9.589, 5.554, 22.729], [7.194, 3.803, 24.748], [3.087, 2.049, 24.324], [8.342, 9.052, 24.315], [5.754, 0.303, 23.223], [9.592, 9.054, 22.729], [3.089, 9.05, 24.321], [0.218, 7.285, 21.055], [7.022, 3.863, 19.524], [1.835, 7.787, 17.381], [4.366, 5.452, 20.616], [3.088, 5.55, 24.324], [5.754, 7.304, 23.223], [4.384, 9.123, 20.461], [8.326, 3.831, 21.014], [0.343, 3.927, 21.069], [1.327, 7.38, 19.247], [1.669, 0.436, 17.336], [9.504, 3.531, 12.898], [2.08, 2.117, 16.084], [8.963, 8.307, 16.605], [5.055, 8.24, 18.867], [3.889, 9.35, 15.813], [1.792, 8.983, 15.726], [0.677, 2.114, 19.297], [4.033, 6.158, 16.764], [0.74, 4.788, 14.425], [7.748, 9.17, 18.928], [9.467, 4.381, 16.65], [6.196, 1.2, 12.547], [8.338, 9.314, 14.912], [4.771, 8.12, 13.503], [2.45, 8.823, 20.133]]}, "run_times": ["melt and quench of 2 cells with the learned potential PET-MAD, 64 runs (160 atoms): 1,852 to 6,949 s each on 4 vCPUs (AMD EPYC, Intel Xeon).", "r²SCAN relaxation, 125 runs (160 atoms): 99 to 931 s each on 16 vCPUs (AMD EPYC, Intel Xeon).", "HSE06 single point, 3 runs (160 atoms): 389 to 431 s each on 16 vCPUs (AMD EPYC)."]}